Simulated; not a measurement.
{"material": "amorphous C₅₁H₄₉ at 2.213 g/cm³", "nominal_atomic_percent": {"C": 51.0, "H": 49.0}, "how_its_cells_were_made": "Learned potentials (NEPs) cooled 6 melts of about 151 atoms (starting temperature 4000 K) at 8.8 K/ps, at the stated density. Of several coolings of each, the amorphous one of lowest energy was annealed by the learned potential PET-MAD. The amorphous ones were 6 from NEP89. VASP, in r²SCAN+rVV10 without spin, then relaxed each glass's atoms at 0 K. Springs hindered gas molecules from forming while it was hot. The density is an input. So fast a quench leaves far more dangling bonds than a real film has, and the composition may really crystallise or unmix.", "cell": "Number 4 of 6. One cell's values scatter about the glass's.", "atoms_in_the_cell": {"C": 77, "H": 74}, "structure": {"method": "A learned potential's quench, last relaxed in r²SCAN+rVV10 by our DFT code.", "cubic_cell_side_angstrom": 9.085, "positions_angstrom": {"C": [[5.66, 5.68, 7.11], [3.17, 5.03, 1.9], [7.39, 8.09, 8.35], [2.19, 5.6, 7.92], [0.34, 1.93, 8.69], [3.88, 2.85, 6.22], [5.87, 4.44, 5.06], [7.69, 1.93, 5.08], [5.02, 3.15, 1.76], [6.27, 8.05, 5.79], [6.94, 5.05, 2.5], [1.56, 6.64, 1.04], [4.5, 4.51, 4.52], [1.94, 7.13, 3.47], [0.58, 4.44, 2.47], [6.06, 8.7, 8.06], [0.05, 2.06, 2.45], [5.66, 5.61, 1.92], [2.4, 4.79, 6.68], [3.42, 3.4, 8.53], [0.15, 8.74, 4.04], [5.43, 4.51, 7.99], [6.38, 5.61, 5.78], [8.28, 8.96, 2.89], [6.25, 1.83, 4.73], [8.0, 5.68, 8.99], [3.69, 3.3, 4.83], [7.83, 0.88, 6.2], [1.63, 8.51, 3.84], [4.26, 4.61, 8.9], [2.98, 6.26, 1.04], [7.48, 8.61, 5.71], [7.4, 7.05, 3.97], [2.88, 3.42, 7.14], [2.63, 8.83, 4.95], [6.42, 2.76, 1.93], [8.26, 3.31, 5.32], [6.01, 8.06, 2.02], [7.37, 3.75, 2.29], [8.85, 5.79, 7.76], [0.11, 5.68, 2.79], [3.86, 0.16, 4.17], [8.09, 2.53, 8.81], [2.32, 2.74, 2.25], [0.14, 4.46, 7.19], [8.72, 3.42, 2.44], [8.09, 3.71, 6.71], [3.47, 0.38, 2.75], [4.59, 4.55, 1.34], [0.97, 6.81, 2.41], [3.15, 7.73, 5.85], [0.68, 3.39, 5.26], [1.93, 8.76, 8.44], [6.79, 1.46, 1.92], [7.38, 3.13, 7.67], [1.05, 4.63, 6.01], [5.43, 0.25, 0.01], [8.11, 1.1, 2.37], [3.42, 5.89, 8.73], [6.04, 3.32, 8.03], [6.22, 0.27, 1.24], [5.37, 8.43, 6.86], [1.96, 0.38, 2.68], [3.35, 8.82, 8.06], [1.04, 6.61, 7.83], [4.07, 0.39, 9.02], [7.85, 5.89, 3.15], [1.18, 7.56, 8.98], [7.41, 6.99, 0.38], [6.06, 6.87, 1.08], [1.91, 4.1, 1.85], [8.42, 7.79, 4.87], [2.05, 0.86, 5.69], [1.34, 1.73, 2.6], [3.98, 8.34, 6.92], [6.21, 6.83, 4.94], [7.04, 8.18, 3.09]], "H": [[2.38, 7.15, 6.29], [5.91, 2.58, 4.06], [6.07, 6.47, 7.71], [2.55, 1.11, 6.6], [5.66, 1.8, 5.64], [5.07, 8.0, 2.53], [6.01, 3.62, 5.72], [0.24, 8.0, 0.16], [2.01, 2.78, 7.17], [1.83, 6.46, 4.32], [5.66, 2.57, 8.7], [6.5, 8.84, 3.76], [1.12, 2.49, 0.1], [8.1, 8.88, 8.57], [3.25, 5.3, 2.93], [7.44, 5.48, 5.9], [9.03, 7.13, 5.49], [8.79, 0.88, 6.69], [5.28, 6.78, 4.38], [4.82, 3.2, 6.54], [3.97, 1.78, 6.35], [4.0, 6.69, 8.31], [5.11, 6.08, 2.73], [3.99, 2.49, 8.59], [3.6, 7.07, 1.41], [2.66, 3.51, 4.61], [0.28, 0.99, 0.13], [0.31, 7.65, 2.29], [3.75, 7.05, 5.25], [6.06, 0.92, 4.22], [3.51, 0.87, 0.7], [3.07, 2.79, 3.0], [1.03, 0.63, 5.95], [5.27, 7.01, 0.35], [8.08, 3.19, 0.55], [4.67, 6.03, 6.85], [8.22, 1.62, 4.22], [1.62, 8.96, 1.78], [4.61, 4.56, 3.47], [8.55, 5.22, 0.71], [0.76, 5.51, 5.44], [0.67, 1.76, 7.67], [2.05, 1.69, 5.01], [2.98, 7.07, 3.18], [1.06, 5.75, 0.71], [3.75, 8.62, 2.14], [1.05, 3.29, 4.26], [1.29, 9.04, 7.61], [4.64, 8.5, 4.24], [2.83, 2.3, 1.4], [8.24, 6.25, 7.0], [1.73, 4.87, 8.56], [4.56, 2.41, 1.13], [7.79, 7.68, 7.45], [7.12, 1.16, 6.97], [4.0, 1.21, 2.34], [4.01, 2.51, 4.18], [1.58, 4.04, 0.82], [7.2, 5.0, 8.79], [4.27, 1.03, 4.64], [1.03, 2.58, 5.86], [7.94, 4.0, 4.55], [1.04, 7.2, 6.92], [3.12, 5.26, 6.04], [7.41, 1.73, 9.05], [2.6, 3.26, 0.11], [8.07, 7.37, 1.15], [1.85, 0.48, 0.07], [6.5, 4.26, 4.23], [4.62, 2.97, 2.74], [0.64, 3.88, 7.95], [0.18, 0.61, 4.53], [3.99, 5.43, 4.78], [7.18, 9.08, 0.83]]}}, "density": {"method": "It's an input.", "g_per_cm3": 2.21}, "pressure": {"method": "The static pressure at that density, in r²SCAN+rVV10 by our DFT code.", "known_error": "It was within 1.5 GPa of VASP's in 19 films. It depends on the quench, and isn't a prediction of a deposited film's stress.", "caution": "Some of these results are doubtful; see the notes after them.", "gpa": 28.6, "notes_on_the_results": {"caution": ["At this density the quenched network is strongly compressed, so the values below aren't those of a film that is free of stress."]}}, "thermal_conductivity": {"method": "Calculated by the harmonic theory of Allen and Feldman, in r²SCAN+rVV10 without spin, by our plane-wave PAW DFT code. That relaxed the cell's atoms again at its volume, to 0.003 eV/Å, and found its force constants by perturbation theory, at 500 eV and the k-point (¼, ¼, ¼). They were interpolated to 4×4×4 wavevectors, with the long-ranged forces of the Born charges. A mode's diffusivity sums its couplings to the others by the heat flux, and we gave that sum's delta function a Gaussian's standard deviation of 2.7 meV, which is four spacings of the lower half of the modes. The modes have Bose–Einstein statistics, and the structure is frozen at every temperature. Anharmonicity, the long free paths of sound waves, any electrons' heat and a film's interfaces are left out.", "known_error": "It failed its check, and can read far too low. For 17 films of silicon nitride, silicon and carbon at room temperature, it gave a median 0.7 of the measured value, and 0.4 to 1.0 for eight in ten. It told them apart no better than one constant does. Hydrogenated silicon came out at a third of the measured value, and a bulk diamond-like carbon at under a tenth. Three carbon films read 0.8 to 1.5 at room temperature, and 0.4 to 0.9 at 100 K.", "cautions": ["Some of these results are doubtful; see the notes after them."], "at_300_k_w_per_m_k": 1.36, "along_x_y_and_z_at_300_k_w_per_m_k": [1.51, 1.36, 1.2], "by_temperature_w_per_m_k": {"100 K": 0.403, "150 K": 0.692, "200 K": 0.949, "250 K": 1.17, "300 K": 1.36, "400 K": 1.65, "500 K": 1.86, "600 K": 2.01}, "notes_on_the_results": {"cautions": ["In this cell, halving or doubling the Gaussian changes the value at 100 K by 22%."]}}, "dielectric_response": {"method": "Perturbation theory in r²SCAN+rVV10 by our DFT code, on a shifted 2×2×2 mesh, with the ions' part from the harmonic modes at Γ. One soft mode can dominate that part in a cell.", "known_error": "These weren't checked against measurements, and defect levels in a quenched cell's gap can inflate them. In 16 cells the electronic constant was a median 7% above that of a method in VASP, and the static one 11%.", "electronic_dielectric_constant": 5.0, "static_dielectric_constant": 5.17, "mean_born_charges_e": {"C": -0.03, "H": 0.03}}, "run_times": ["r²SCAN+rVV10 relaxation, perturbation theory with a field and Allen–Feldman sums in our DFT code (151 atoms): 577 s on 16 vCPUs (AMD EPYC)."]}